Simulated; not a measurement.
{"formula": "NaBiSnS3", "space_group": "P2_1/m", "property": "effective masses", "method": {"name": "r²SCAN+rVV10 without spin–orbit coupling or phonons, as the bare bands' conductivity masses, averaged over each edge's carriers at 300 K", "program": "The DFT code and BoltzTraP2 26.3.1", "known_error": "Without spin–orbit coupling, masses in compounds of Tl, Pb, Bi, Po or At can be far off, and in our tests on two lead chalcogenides were about four times the measured ones or more."}, "notes": ["The layers lie in the ab plane.", "A carrier's mass is the harmonic mean over directions.", "The distance to the next band is the least at one k-point, among the states within 0.1 eV of the edge.", "Spin–orbit coupling on its heavy atoms can change the masses markedly.", "Coordinates of k are in the reciprocal axes of the conventional cell.", "The remaining notes are on the crystal's structure and ground state.", "Without spin–orbit coupling, the gap in r²SCAN+rVV10 of a compound of Pb, Bi or Po can be far wider than the real one, as it is in PbTe and Bi₂Te₃.", "With spin–orbit coupling a gap in r²SCAN+rVV10 is usually too narrow, so it needn't be nearer the real one than the gap without."], "values": {"electron_mass_mₑ": 0.4, "electron_masses_by_direction_mₑ": {"along b": 0.24, "at 13° from the normal to the ab plane": 0.33, "at 13° from a": 2.1}, "electron_mass_within_layers_mₑ": 0.43, "electron_density_of_states_mass_mₑ": 0.88, "effective_density_of_conduction_states_at_300_K_per_cm3": 2.1e+19, "conduction_bottom_at": "zone-boundary point k = (0, 0, 0.5)", "distance_to_the_next_conduction_band_eV": 0.64, "hole_mass_mₑ": 1.0, "hole_masses_by_direction_mₑ": {"at 2° from c": 0.55, "along b": 1.4, "at 2° from the normal to the bc plane": 2.8}, "hole_mass_within_layers_mₑ": 1.7, "hole_density_of_states_mass_mₑ": 2.3, "effective_density_of_valence_states_at_300_K_per_cm3": 8.6e+19, "valence_top_at": "near k = (0.17, 0.03, 0.06)", "distance_to_the_next_valence_band_eV": 0.14}, "structure": {"cell": {"a": 6.852, "b": 3.938, "c": 11.501, "beta": 104.08}, "sites": [["Na", "2e", 0.0636, 0.25, 0.1662], ["Bi", "2e", 0.5544, 0.25, 0.15], ["Sn", "2e", 0.3168, 0.25, 0.5465], ["S", "2e", 0.2309, 0.25, 0.9476], ["S", "2e", 0.6275, 0.25, 0.7402], ["S", "2e", 0.8591, 0.25, 0.367]], "relaxed_in": "r²SCAN+rVV10", "starting_structure": "a calculated one from the Alexandria database"}, "ground_state": {"method": "r²SCAN+rVV10", "program": "dft", "energy_above_hull_meV_per_atom": 55, "magnetic_order": "none"}, "run_times": {"this_property": ["r²SCAN+rVV10 single point with band energies, 6 runs (12 atoms, 36 k-points): from 11 s (bands at 56 k-points) to 24 s (bands at 209 k-points) on 16 vCPUs (Intel Xeon), summing to 1.7 min.", "r²SCAN+rVV10 single point with band energies (12 atoms, 36 k-points, bands at 1 k-point): 13 s on 4 vCPUs (Intel Xeon).", "BoltzTraP2, band interpolation and Boltzmann transport (12 atoms, 5 bands, 755 irreducible k-points): 29 s on 4 vCPUs (AMD EPYC).", "Together these used 29 vCPU-minutes."]}}